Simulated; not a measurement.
{"formula": "Li2AgSbS4", "space_group": "I-4", "property": "spin–orbit splittings at the band edges", "method": {"name": "r²SCAN with spin–orbit coupling", "program": "dft", "known_error": "In our tests on 11 semiconductors with no atom heavier than tellurium, r²SCAN's split-off energies were typically 5% under the measured ones (in Carrier and Wei, arXiv:cond-mat/0403409), while its gaps are usually too narrow, and its spin splittings have had only one test against measurement (Sakano et al., arXiv:1205.3005)."}, "notes": ["The bands, and so the gap, were made self-consistent with spin–orbit coupling, with no atom moved.", "The remaining notes are on the crystal's structure and ground state.", "r²SCAN puts Cu's and Ag's filled d levels too high, so such a compound's gap is typically 0.6 to 1.1 eV too narrow, and can close."], "structure": {"cell": {"a": 5.679, "c": 11.249}, "sites": [["Li", "2a", 0, 0, 0], ["Li", "2c", 0, 0.5, 0.25], ["Ag", "2b", 0, 0, 0.5], ["Sb", "2d", 0, 0.5, 0.75], ["S", "8g", 0.2308, 0.2515, 0.8709]], "relaxed_in": "r²SCAN", "starting_structure": "a calculated one from the Alexandria database"}, "values": {"r²SCAN_gap_without_the_coupling_eV": 1.75, "r²SCAN_gap_with_the_coupling_eV": 1.74, "valence_top_at": "Γ", "conduction_bottom_at": "Γ", "valence_spin_splitting_meV": 0, "valence_spin_splitting_coefficient_α_eV_Å": "under 0.05", "conduction_spin_splitting_meV": 0, "conduction_spin_splitting_coefficient_α_eV_Å": "under 0.05"}, "ground_state": {"method": "r²SCAN", "program": "dft", "energy_above_hull_meV_per_atom": 10, "magnetic_order": "none"}, "notes_on_the_results": {"notes": ["Without the coupling, the valence edge at Γ has three levels within 161 meV. With it, the second pair of levels there lies 16 meV lower than the first, and the third 170 meV lower. The closest fit to one threefold level has a split-off energy of 23 meV. That doesn't count as a value, since unrelated levels can fit so small an energy by chance.", "Without the coupling, the conduction edge isn't a threefold level that lies clear of the other bands, so it gets no split-off energy.", "Spins at the valence edge: the band's two branches lie within 1 meV of each other. Near Γ they have no splitting that is linear in k, or one with a coefficient under 0.05 eV Å. The fit gives about 0.024, which is too small to be resolved here.", "Spins at the conduction edge: the band's two branches lie within 1 meV of each other. Near Γ they have no splitting that is linear in k, or one with a coefficient under 0.05 eV Å. The fit gives about 0.029, which is too small to be resolved here."]}, "run_times": {"this_property": ["r²SCAN+SOC single point with band energies (8 atoms, 4×4×4 k-mesh, with a search for the band edges over many further k-points): 7 s on 16 vCPUs (AMD EPYC)."]}}